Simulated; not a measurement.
{"formula": "Sr3(PO4)2", "space_group": "R-3m", "property": "band gap under pressure", "method": {"name": "r²SCAN, from cells of slightly less and more volume with the shape and atoms relaxed, at 0 K", "program": "dft", "known_error": "In our tests of r²SCAN on nine mostly stiff crystals without moments, the gap's dE/d ln V was on average 1.0 eV from the measured one and its dE/dP 7 meV per GPa, though a soft crystal's error per GPa can be many times that."}, "notes": ["The remaining notes are on the crystal's structure and ground state.", "The gap in r²SCAN is typically 20 to 30% too narrow, by our tests."], "caution": "Some of these results are doubtful; see the notes after them.", "values": {"gap_slope_with_pressure_meV_per_GPa": 73.4, "gap_slope_with_log_volume_eV": -7.06, "least_direct_gap_slope_with_log_volume_eV": null, "hydrostatic_bulk_modulus_GPa": 96.2}, "structure": {"cell": {"a": 5.391, "c": 19.821}, "sites": [["Sr", "3a", 0, 0, 0], ["Sr", "6c", 0, 0, 0.2066], ["P", "6c", 0, 0, 0.4067], ["O", "6c", 0, 0, 0.3294], ["O", "18h", 0.156, 0.844, 0.5668]], "relaxed_in": "r²SCAN", "starting_structure": "a measured one from the Crystallography Open Database"}, "measured": ["The measured bulk modulus is 89.5 GPa, with a fitted pressure derivative of 6.57, at room temperature, by x-ray diffraction under pressure (Zhai et al., Physics and Chemistry of Minerals, 2011).", "A bulk modulus that is fitted to volumes under pressure depends on how fast the fit lets it rise with pressure, and can be off by several per cent. At room temperature it also tends to lie below its value at 0 K."], "ground_state": {"method": "r²SCAN", "program": "dft", "energy_above_hull_meV_per_atom": 0, "band_gap_eV": 6.45, "magnetic_order": "none"}, "notes_on_the_results": {"notes": ["With 2% less and more volume (steps of 0.02 in ln V), and the shape and atoms relaxed, the pressure changes by +2.03 and −1.82 GPa, which is a bulk modulus of 96.2 GPa. Each 1% of volume changes a by 0.36% and c by 0.29%.", "The r²SCAN gap changes by +140 meV when squeezed and by −142 meV when stretched, so dE/d ln V is −7.06 eV and dE/dP is 73.4 meV per GPa.", "The least direct gap changes by +71 meV when squeezed and by −106 meV when stretched. Those make no single slope. The squeezed side alone gives a dE/d ln V of −3.55 eV and the stretched side −5.30, and neither counts as a result."]}, "run_times": {"this_property": ["r²SCAN relaxation in a fixed cell, 5 runs (13 atoms, 245 k-points): from 4 s (2 steps) to 11 s (6 steps) on 16 vCPUs (AMD EPYC), summing to 37 s.", "r²SCAN single point with band energies, 3 runs (13 atoms, 108 k-points): from 8 s to 9 s (both of those: bands at 22 k-points) on 4 vCPUs (AMD EPYC), summing to 26 s.", "Together these used 12 vCPU-minutes."]}}